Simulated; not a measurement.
{"formula": "NaUO3", "space_group": "Pnma", "property": "surface energy and band edges", "of": {"face": "(1 0 0)", "termination": "2 O, with NaO at 0.96 Å beneath it as cut"}, "method": {"name": "r²SCAN+U (U = 1 eV on uranium) on a slab, with HSE06 for the band edges that are marked so", "program": "dft", "known_error": "Magnets with a gap are untested, and on ten faces of other crystals ionisation energies were on average 0.8 eV too low in r²SCAN and 0.4 eV off in HSE06, and up to 1.7 and 1.1 too low. No slab in those tests had a U."}, "notes": ["The slab was started in the crystal's magnetic order, and no other was tried at the face.", "The band edges are the crystal's own, and leave out the face's states in the gap.", "The moments are sizes, for each element's outermost atoms, however deep those lie. Each is within a sphere whose radius is about 0.4 of its atom's shortest bond, so a change in that bond at the face changes the value by that alone.", "The cut breaks 12.6 Na–O (2.61 to 2.85 Å) and 8.4 U–O (2.15 Å) bonds per nm², for the two new faces together.", "In the slab's middle, the orbitals that have a U started from the crystal's own filling. Near its faces they went on from a thinner slab's, which had started from that too. The free atoms were slightly shaken. The outer ions' other fillings weren't searched, and one may lie lower.", "The slab is bare and stoichiometric. A learned potential (PET-OMat) chose its cut and starting positions, from which r²SCAN+U relaxed it, with its middle held. A reconstruction may have been missed.", "The remaining notes are on the crystal's structure and ground state.", "The ground state's moments on uranium are the spins alone, without the orbital moments that spin–orbit coupling brings. The real moments on uranium, and their order, may be quite different, or they may vanish.", "In our tests on UO₂, CeO₂ and CeF₃, the gap in r²SCAN+U was about 1 to 3 eV too narrow (against the measured gaps in Chen and Kaltsoyannis, J. Phys. Chem. C 126, 11426, 2022; Lukens et al., Chemical Science, 2023; and Itoh et al., Journal of Luminescence, 2009).", "With spin–orbit coupling a gap in r²SCAN+U is usually too narrow, so it needn't be nearer the real one than the gap without.", "r²SCAN+U can choose the wrong magnetic order, or give one to a crystal that really has none."], "caution": "Some of these results are doubtful; see the notes after them.", "structure": {"cell": {"a": 5.914, "b": 8.281, "c": 5.765}, "sites": [["Na", "4c", 0.0353, 0.25, 0.4933], ["U", "4a", 0, 0, 0], ["O", "4c", 0.4641, 0.25, 0.5998], ["O", "8d", 0.1986, 0.5522, 0.6958]], "relaxed_in": "r²SCAN+U (U = 1 eV on uranium)", "starting_structure": "a measured one from the Crystallography Open Database", "slab": {"atoms": 60, "thickness_A": 17.7, "surface_cell": {"a": 5.76, "b": 8.28, "gamma": 90.0}}}, "values": {"surface_energy_J_per_m2": 1.09, "ionisation_energy_eV": 5.04, "electron_affinity_eV": 2.6, "ionisation_energy_hse06_eV": 5.86, "electron_affinity_hse06_eV": 2.08, "gap_at_face_eV": 2.05, "filled_surface_states_above_valence_top_eV": 0.38, "tensile_surface_stress_averaged_over_directions_N_per_m": -0.2, "outer_atoms_move_out_from_slab_middle_A": {"O": -0.26}, "moment_within_spheres_of_topmost_atoms_μB": {"U": 0.81}, "their_moment_within_spheres_in_the_crystal_μB": {"U": 0.92}}, "ground_state": {"method": "r²SCAN+U", "program": "dft", "energy_above_hull_meV_per_atom": 0, "magnetic_order": "antiferromagnetic"}, "notes_on_the_results": {"notes": ["In HSE06 the crystal and the slab may have their open shells in different states, so its band edges are less sure.", "The values leave out spin–orbit coupling, which takes the crystal's gap from 2.44 to 2.03 eV, and can move both band edges."]}, "run_times": {"this_property": ["The learned potential PET-OMat, first guess at the structure, which DFT may not use (20 atoms): 9 s on 4 vCPUs (AMD EPYC).", "The learned potential PET-OMat, screening and relaxations of candidate slabs, 3 runs (at most 96 atoms): from 90 s (1 face) to 4.5 min (12 faces) on 16 vCPUs (AMD EPYC), summing to 7.5 min.", "r²SCAN+U single point, with its SCF unconverged (60 atoms, 16 k-points, spin-polarised, cell with vacuum): 33 min on 16 vCPUs (AMD EPYC).", "r²SCAN+U single point, unfinished (60 atoms, 16 k-points, spin-polarised, cell with vacuum): 5.0 h on 32 vCPUs (Intel Xeon).", "r²SCAN+U relaxation in a fixed cell, 6 runs (spin-polarised): from 5.0 min (20 atoms, 60 k-points, 6 steps) to 17 min (40 atoms, 6 k-points, cell with vacuum, 16 steps) on 16 vCPUs, summing to 55 min.", "r²SCAN+U single point, 8 runs (spin-polarised): from 29 s (20 atoms, 60 k-points) to 10 min (60 atoms, 12 k-points, cell with vacuum) on 16 vCPUs, summing to 27 min.", "r²SCAN+U single point with band energies, 2 runs (60 atoms, 12 k-points, bands at 29 k-points, spin-polarised, cell with vacuum): 17 to 21 min each on 16 vCPUs (Intel Xeon).", "r²SCAN+U single point with band energies (20 atoms, 24 k-points, bands at 1 k-point, spin-polarised): 77 s on 4 vCPUs (Intel Xeon).", "HSE06 single point with band energies, 2 runs (20 atoms, 24 k-points, bands at 3 k-points, spin-polarised): 4.3 to 4.7 min each on 16 vCPUs (Intel Xeon).", "PBEsol+U single point, 2 runs (20 atoms, 8 k-points, spin-polarised): 15 to 18 s each on 4 vCPUs (AMD EPYC).", "PBEsol+U search for the lowest filling of the orbitals (20 atoms, 8 k-points, spin-polarised, light settings): 19 s on 4 vCPUs (AMD EPYC).", "HSE06 single point, 2 runs (40 atoms, 6 k-points, spin-polarised, cell with vacuum): 49 to 73 min each on 16 vCPUs (Intel Xeon).", "Together these used 238 vCPU-hours.", "These runs were for 3 cuts of its faces together."]}}